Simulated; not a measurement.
{"formula": "C4H5CuN2S3", "space_group": "P2_1/c", "property": "band gap", "method": {"name": "HSE06, without phonons or spin–orbit coupling, but for the values that name the coupling", "program": "dft", "known_error": "In our tests on 80 compounds of Cu or Ag, HSE06 missed the measured gap by 0.35 eV on average, and was usually too narrow."}, "notes": ["Coordinates of k are in the reciprocal axes of the conventional cell."], "values": {"band_gap_eV": 2.91, "gap_type": "direct", "valence_top_at": "zone-boundary point k = (0.5, 0, 0)", "conduction_bottom_at": "zone-boundary point k = (0.5, 0, 0)", "least_direct_gap_eV": 2.91, "band_gap_with_spin_orbit_eV": 2.9}, "structure": {"cell": {"a": 5.797, "b": 19.68, "c": 6.655, "beta": 105.34}, "sites": [["Cu", "4e", 0.1744, 0.2007, 0.2008], ["C", "4e", 0.2256, 0.142, 0.7883], ["C", "4e", 0.31, 0.6519, 0.2388], ["C", "4e", 0.3947, 0.0302, 0.6979], ["C", "4e", 0.4345, 0.59, 0.779], ["N", "4e", 0.4193, 0.1501, 0.722], ["N", "4e", 0.4948, 0.6776, 0.2449], ["H", "4e", 0.2952, 0.5874, 0.6314], ["H", "4e", 0.2964, 0.0208, 0.5363], ["H", "4e", 0.3493, 0.5933, 0.9062], ["H", "4e", 0.4761, 0.1975, 0.6975], ["H", "4e", 0.4837, 0.516, 0.2685], ["S", "4e", 0.0436, 0.2054, 0.8253], ["S", "4e", 0.0569, 0.8867, 0.7271], ["S", "4e", 0.1761, 0.0566, 0.8359]], "relaxed_in": "r²SCAN+rVV10", "starting_structure": "a measured one from the Crystallography Open Database"}, "ground_state": {"method": "r²SCAN+rVV10", "program": "dft", "energy_above_hull_meV_per_atom": 188, "band_gap_eV": 1.92, "magnetic_order": "none"}, "notes_on_the_results": {"notes": ["The gap with spin–orbit coupling is HSE06's, less the 0.01 eV that the coupling takes from the gap in r²SCAN on this structure.", "The remaining notes are on the crystal's structure and ground state.", "Its volume ends 6% smaller than in the measured structure from which it began. The calculation leaves out thermal and zero-point expansion."]}, "run_times": {"this_property": ["HSE06 single point with band energies (60 atoms, 12 k-points, bands at 6 k-points): 39 s on 32 vCPUs (AMD EPYC).", "r²SCAN single point, 2 runs (60 atoms): 9 s (12 k-points) and 23 s (56 k-points) on 16 vCPUs (AMD EPYC).", "r²SCAN single point with band energies, 3 runs (60 atoms, 12 k-points): from 11 s (bands at 10 k-points) to 32 s (bands at 53 k-points) on 16 vCPUs (AMD EPYC), summing to 59 s.", "r²SCAN+SOC single point with band energies (60 atoms, 12 k-points, with a search for the band edges over many further k-points): 42 s on 16 vCPUs (AMD EPYC).", "Together these used 56 vCPU-minutes.", "Of these, the runs added for a study of the band edges with spin–orbit coupling (methods run: r²SCAN, r²SCAN+SOC) used 35 vCPU-minutes.", "A calculation may also rest on runs that weren't added for it."]}}